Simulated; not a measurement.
{"formula": "SrNiRhSn2", "space_group": "P4/nmm", "property": "relaxed structure and formation energy", "method": {"name": "r²SCAN", "program": "dft", "known_error": "On alloys and other crystals with few anions or none in our tests, it missed measured formation enthalpies by 0.05 eV per atom and volumes by 1.5% on average. Its competing phases and elements may have used any of our builds. Put on one zero, their energies agreed within 0.13 meV per atom in nine of ten, but about one magnetic run in fifty ended in another state."}, "notes": ["A learned potential took the relaxation's first steps, and DFT finished it. No distortion of lower symmetry was looked for, except any that an order of spins or orbitals brings, so the crystal may be unstable against one.", "The values with spin–orbit coupling rest on a further run, with no atom moved. All the others leave it out.", "The hull is built from a list of measured and predicted phases of these elements, in the same method. Most of those were relaxed by a learned potential and then loosely by DFT, which in a few left the potential's cell as it was.", "In our tests the cohesive energies of 22 transition metals missed by 0.4 eV per atom on average, and a compound carries its elements' errors in proportion.", "The states at the Fermi level are averaged over about 0.1 eV.", "A label such as Sn1 counts that element's sites, in the structure's order.", "Our list of phases has no other structure of this formula, so none was compared.", "r²SCAN puts grey tin, the reference for Sn, about 0.1 eV per atom too far below white tin, the metal (against the real difference in Mehl et al., arXiv:2010.07168). So a metal's formation energy can be about 0.1 eV too high for each Sn atom, as our fit to measured intermetallics also finds, with a wide scatter. That changes its energy above the hull only where elemental Sn is a competing phase."], "structure": {"origin_choice": 2, "cell": {"a": 4.472, "c": 10.631}, "sites": [["Sr", "2c", 0.25, 0.25, 0.2476], ["Ni", "2c", 0.25, 0.25, 0.6248], ["Rh", "2a", 0.75, 0.25, 0], ["Sn", "2b", 0.75, 0.25, 0.5], ["Sn", "2c", 0.25, 0.25, 0.8691]], "relaxed_in": "r²SCAN", "before_relaxation": {"source": "a calculated one from the Open Quantum Materials Database", "space_group": "P4/nmm", "origin_choice": 2, "cell": {"a": 4.496, "c": 10.755}, "sites": [["Sr", "2c", 0.25, 0.25, 0.2473], ["Ni", "2c", 0.25, 0.25, 0.6264], ["Rh", "2a", 0.75, 0.25, 0], ["Sn", "2b", 0.75, 0.25, 0.5], ["Sn", "2c", 0.25, 0.25, 0.8681]]}}, "values": {"formation_energy_eV_per_atom": -0.561, "energy_above_hull_meV_per_atom": 0, "cohesive_energy_eV_per_atom": 4.24, "band_gap_eV": 0.0, "states_at_fermi_level_per_eV_per_atom": 0.43, "unenhanced_sommerfeld_coefficient_mJ_per_K2_per_mol_of_atoms": 1.02, "density_g_per_cm3": 7.6, "volume_Å3_per_atom": 21.26, "magnetic_order": "none", "formation_energy_with_spin_orbit_eV_per_atom": -0.56, "band_gap_with_spin_orbit_eV": 0.0, "states_at_fermi_level_with_spin_orbit_per_eV_per_atom": 0.43, "dimensions_of_bonding": 3, "is_polar": false, "nearest_neighbours_Å": {"Ni–Sn": 2.6, "Rh–Sn": 2.63, "Sr–Sn": 3.4}, "neighbours": {"Sr": "8 Sn (4 at 3.40 and 4 at 3.49 Å), 4 Ni at 3.44 Å and 4 Rh at 3.45 Å [1 more Sn at 4.02 Å]", "Ni": "5 Sn at 2.60 Å and 4 Sr at 3.44 Å", "Rh": "4 Sn at 2.63 Å, 4 Rh at 3.16 Å and 4 Sr at 3.45 Å", "Sn1": "4 Ni at 2.60 Å, 4 Sn at 3.16 Å and 4 Sr at 3.49 Å [distorted cuboctahedron]", "Sn2": "1 Ni at 2.60 Å, 4 Rh at 2.63 Å and 4 Sr at 3.40 Å [1 more Sr at 4.02 Å]"}, "lowest_mixture_of_other_formulas": [{"formula": "SrRh2Sn2", "space_group": "P4/nmm", "share_of_atoms": 0.5, "formation_energy_eV_per_atom": -0.679, "structure_is_from": "OQMD"}, {"formula": "Ni3Sn2", "space_group": "Pnma", "share_of_atoms": 0.25, "formation_energy_eV_per_atom": -0.215, "structure_is_from": "the Materials Project"}, {"formula": "SrSn", "space_group": "Cmcm", "share_of_atoms": 0.2, "formation_energy_eV_per_atom": -0.795, "structure_is_from": "the Materials Project"}, {"formula": "Ni", "share_of_atoms": 0.05}], "energy_above_that_mixture_meV_per_atom": -9}, "notes_on_the_results": {"notes": ["The formation energy is relative to fcc Sr (ferromagnetic in r²SCAN, unlike the real metal; the moments lower that metal by about 8 meV per Sr atom), ferromagnetic fcc Ni, fcc Rh and grey Sn.", "The relaxed crystal is itself among the listed phases, one from OQMD.", "No lower state came from starting with parallel or opposed spins."]}, "run_times": {"relaxation_and_ground_state": ["The learned potential PET-OMat, first guess at the structure, which DFT may not use (10 atoms): 8 s on 4 vCPUs (Intel Xeon).", "r²SCAN single point, 9 runs: from 9 s (10 atoms, 144 k-points, light settings) to 40 s (20 atoms, 72 k-points, spin-polarised, light settings) on 4 vCPUs (AMD EPYC), summing to 3.0 min.", "r²SCAN single point, 2 runs (20 atoms, 72 k-points, spin-polarised, light settings): 19 s each on 16 vCPUs (AMD EPYC).", "r²SCAN relaxation (10 atoms, 196 k-points, 5 steps): 12 s on 16 vCPUs (AMD EPYC).", "r²SCAN single point with band energies (10 atoms, 200 k-points, bands at 121 k-points): 11 s on 16 vCPUs (AMD EPYC).", "r²SCAN single point with density of states (10 atoms, 147 k-points, 1,176-point k-mesh for the density of states): 8 s on 16 vCPUs (AMD EPYC).", "r²SCAN+SOC single point with density of states (10 atoms, 147 k-points, 1,176-point k-mesh for the density of states): 29 s on 16 vCPUs (AMD EPYC).", "Together these used 39 vCPU-minutes."]}}